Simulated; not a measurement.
{"material": "Ho on 3C-SiC(110)", "family": "contacts to silicon carbide", "design": {"semiconductor": "3C-SiC", "face": "(110)", "contact": "Ho"}, "name": "Ho on 3C-SiC(110)", "semiconductor": "3C-SiC", "semiconductor_face": "(110)", "contact": "Ho", "contact_structure": "hcp", "contact_space_group": "P6_3/mmc", "spin": "none, so any magnetic order is left out", "terminating_element": null, "segregated_element": null, "method": "Periodic cells of alternating semiconductor and contact, each with two interfaces and its own orientation of the contact, which takes the strain. The learned potential PET-MAD chose each cell's endings and arrangement. Our DFT code then relaxed all but the semiconductor's middle in r²SCAN (PAW, 480 eV). A barrier joins r²SCAN's Fermi level to the bulk's HSE06 band edges through the electrostatic potential in that middle, with spin–orbit coupling in the valence edge. It and the interface energy are means of the cell's two interfaces. The interface energy is against the bulk semiconductor and the strained contact, whose strain energy is the learned potential's, at the chemical potentials given, which are in the middle of any range that is left free, and against the pure element for any added atoms. That with no reservoir has each cell at the potentials that favour it least, of those that the two crystals allow. A relaxation has settled once its forces are under 0.12 eV/Å and the next step promises under 0.03 eV, or once they are under 0.35 eV/Å and two steps have gained under 0.03 eV.", "check_against_measurements": {"summary": "This method failed its comparison with measurements on such contacts. Against 8 published barriers of cleanly laid or reacted contacts on bare 6H-SiC, it was 0.39 eV off (root mean square), and 0.18 eV too high on average. Seven more, on oxygen-covered 3C-SiC, were 0.71 eV too low. Over all 15, the difference between two contacts was 0.51 eV off, which is worse than the 0.41 eV of predicting none, and had the right sign in only 12 of 23 pairs that differ by 0.2 eV or more. Most compounds, and interface energies, are unchecked. The calculated gaps are 0.11 to 0.14 eV under the measured ones in Hara's thesis (Kyoto University). So these values are this method's, and aren't known to be a real contact's.", "properties": {}}, "known_limit": "Where our DFT code holds a lanthanide's 4f shell in the core, it uses pslibrary's PAW files with an added f projector. That projector was set by agreement with VASP, so a repeat in VASP isn't wholly independent.", "notes": ["the 4f electrons of Ho are held in the core, as for a trivalent atom", "every interface is clean and at 0 K; the search lets the outer 3 to 4 Å of each crystal mix, which for a reactive metal can take up most or all of the contact, as that may be only 11 Å thick", "the search is short and can miss the lowest arrangement, and the barriers have no image lowering or band bending", "the k-mesh is shifted to leave out the zone's centre, so states at a band's very edge aren't sampled; a negative barrier means that the Fermi level lies in the band, and its size is rough", "VASP supplied the band edges' small steps from the k-mesh to the true extrema, and the spin–orbit shift", "the learned potential was given Y in place of Ho"], "caution": "Some of these results are doubtful; see the notes after them.", "electron_barrier_eV": 0.73, "hole_barrier_eV": 1.49, "hse06_band_gap_eV": 2.22, "interface_energy_J_per_m2": 0.7, "interface_energy_with_no_reservoir_J_per_m2": 0.73, "values_are": "means over the cells", "cells_without_a_result": 0, "barrier_standard_error_eV": 0.19, "barrier_standard_error_is": "from the 0.27 eV by which such a contact's cells usually scatter", "chemical_potentials_against_the_elements_eV": {"Si": -0.36, "C": -0.36, "Ho": 0.0}, "cells": [{"contact_face": "(10-10)", "contact_strains_percent": [4.5, -4.1], "area_angstrom2": 40.2, "formula": "C38Ho20Si37", "electron_barrier_eV": 0.59, "hole_barrier_eV": 1.63, "interface_energy_J_per_m2": 0.55, "rough_electron_barriers_at_the_semiconductors_upper_and_lower_faces_from_the_field_in_its_middle_eV": [0.34, 0.83], "k_mesh": [6, 4, 1], "largest_force_eV_per_angstrom": 0.058, "relaxation_settled": true, "thickest_mixed_layer_angstrom": 2.8, "contact_atoms": 20, "contact_atoms_over_3.6_angstrom_from_the_semiconductors": 9, "structure_from_the_learned_potential": {"lattice_angstrom": [[3.079, 4.354, 0.0], [-6.157, 4.354, 0.0], [2.786, -1.427, 35.201]], "species": ["Ho", "Ho", "Ho", "Ho", "Ho", "Ho", "C", "Si", "C", "Si", "Si", "C", "Si", "C", "Si", "C", "C", "Si", "Si", "C", "Si", "C", "Si", "C", "Si", "C", "Si", "C", "Si", "C", "Si", "C", "Si", "C", "Si", "C", "Si", "C", "Si", "C", "Si", "C", "Si", "C", "Si", "C", "Si", "C", "Si", "C", "Si", "C", "Si", "C", "Si", "C", "Si", "C", "Si", "C", "Si", "C", "Si", "C", "Si", "C", "Si", "C", "Si", "C", "Si", "C", "Si", "C", "Si", "C", "Si", "C", "Ho", "Ho", "C", "C", "Ho", "Ho", "Si", "Ho", "Ho", "Ho", "Ho", "Ho", "Ho", "Ho", "Ho", "Ho", "Ho"], "cartesian_positions_angstrom": [[-1.655, 7.094, -14.299], [1.463, 4.876, -13.846], [-3.492, 5.121, -12.354], [-0.134, 2.75, -11.165], [-0.219, 6.041, -10.789], [-3.213, 8.28, -10.533], [-4.389, 5.714, -10.215], [-2.816, 4.66, -9.784], [0.021, 3.323, -8.598], [1.536, 2.198, -8.51], [-1.477, 2.201, -8.49], [-3.09, 3.236, -8.491], [-1.649, 6.552, -8.338], [-3.11, 7.617, -8.351], [0.012, 4.346, -7.013], [-1.538, 1.1, -6.949], [-4.625, 5.434, -6.953], [-0.007, 0.012, -6.916], [-3.097, 4.335, -6.915], [-1.539, 5.405, -6.884], [-1.544, 6.526, -5.368], [-3.085, 3.257, -5.384], [-4.616, 6.534, -5.401], [-3.078, 7.624, -5.372], [-1.536, 2.181, -5.399], [0.005, 3.273, -5.421], [-3.079, 4.354, -3.848], [-1.539, 5.442, -3.848], [-6.157, 4.354, -3.848], [-4.618, 5.442, -3.848], [0.0, 4.354, -3.848], [-1.539, 1.088, -3.848], [-1.539, 6.531, -2.309], [-3.079, 3.265, -2.309], [-4.618, 6.531, -2.309], [-3.079, 7.619, -2.309], [-1.539, 2.177, -2.309], [0.0, 3.265, -2.309], [-3.079, 4.354, -0.77], [-1.539, 5.442, -0.77], [-6.157, 4.354, -0.77], [-4.618, 5.442, -0.77], [0.0, 4.354, -0.77], [-1.539, 1.088, -0.77], [-1.539, 6.531, 0.77], [-3.079, 3.265, 0.77], [-4.618, 6.531, 0.77], [-3.079, 7.619, 0.77], [-1.539, 2.177, 0.77], [0.0, 3.265, 0.77], [-3.079, 4.354, 2.309], [-1.539, 5.442, 2.309], [-6.157, 4.354, 2.309], [-4.618, 5.442, 2.309], [0.0, 4.354, 2.309], [-1.539, 1.088, 2.309], [-1.539, 6.531, 3.848], [-3.079, 3.265, 3.848], [-4.618, 6.531, 3.848], [-3.079, 7.619, 3.848], [-1.539, 2.177, 3.848], [0.0, 3.265, 3.848], [-3.08, 4.333, 5.395], [-1.54, 5.434, 5.374], [-6.151, 4.392, 5.383], [-4.589, 5.448, 5.37], [-0.015, 4.315, 5.423], [-1.568, 1.065, 5.414], [1.559, 2.252, 6.864], [-0.038, 3.197, 6.87], [-1.627, 6.548, 6.872], [-3.066, 7.717, 6.942], [-1.526, 2.078, 7.017], [-3.053, 3.245, 7.043], [-2.72, 4.789, 8.258], [-4.482, 5.602, 8.398], [-5.968, 4.437, 8.566], [-1.393, 1.156, 8.776], [0.05, 3.287, 9.173], [-0.43, 6.604, 9.537], [-1.992, 4.375, 9.94], [-2.552, 7.86, 10.174], [-3.825, 5.68, 10.639], [2.065, 5.005, 11.283], [-1.917, 7.566, 11.903], [-1.566, 4.275, 12.358], [1.176, 2.384, 13.65], [-1.862, 7.785, 14.635], [1.129, 5.663, 14.667], [-3.491, 5.666, 16.749], [-0.447, 3.514, 16.74], [2.686, 4.565, 17.794], [-0.449, 6.78, 17.874], [1.145, 2.389, 19.944], [-1.973, 4.594, 19.85]]}, "structure_relaxed_in_r2scan": {"lattice_angstrom": [[3.079, 4.354, 0.0], [-6.157, 4.354, 0.0], [2.731, -1.354, 34.801]], "species": ["Ho", "Ho", "Ho", "Ho", "Ho", "Ho", "C", "Si", "C", "Si", "Si", "C", "Si", "C", "Si", "C", "C", "Si", "Si", "C", "Si", "C", "Si", "C", "Si", "C", "Si", "C", "Si", "C", "Si", "C", "Si", "C", "Si", "C", "Si", "C", "Si", "C", "Si", "C", "Si", "C", "Si", "C", "Si", "C", "Si", "C", "Si", "C", "Si", "C", "Si", "C", "Si", "C", "Si", "C", "Si", "C", "Si", "C", "Si", "C", "Si", "C", "Si", "C", "Si", "C", "Si", "C", "Si", "C", "Si", "C", "Ho", "Ho", "C", "C", "Ho", "Ho", "Si", "Ho", "Ho", "Ho", "Ho", "Ho", "Ho", "Ho", "Ho", "Ho", "Ho"], "cartesian_positions_angstrom": [[-1.571, 7.034, -14.192], [1.585, 4.792, -13.799], [-3.471, 5.101, -12.35], [-0.075, 2.702, -11.052], [-0.192, 6.005, -10.728], [-3.137, 8.244, -10.569], [-4.406, 5.711, -10.205], [-2.838, 4.645, -9.8], [0.018, 3.334, -8.585], [1.539, 2.217, -8.503], [-1.477, 2.2, -8.502], [-3.1, 3.236, -8.51], [-1.662, 6.552, -8.341], [-3.11, 7.631, -8.37], [0.015, 4.352, -7.004], [-1.541, 1.109, -6.944], [-4.63, 5.441, -6.952], [-0.013, 0.018, -6.921], [-3.104, 4.337, -6.915], [-1.542, 5.409, -6.884], [-1.549, 6.528, -5.368], [-3.088, 3.257, -5.384], [-4.618, 6.537, -5.4], [-3.08, 7.626, -5.374], [-1.536, 2.182, -5.401], [0.003, 3.275, -5.416], [-3.079, 4.354, -3.848], [-1.539, 5.442, -3.848], [-6.157, 4.354, -3.848], [-4.618, 5.442, -3.848], [0.0, 4.354, -3.848], [-1.539, 1.088, -3.848], [-1.539, 6.531, -2.309], [-3.079, 3.265, -2.309], [-4.618, 6.531, -2.309], [-3.079, 7.619, -2.309], [-1.539, 2.177, -2.309], [0.0, 3.265, -2.309], [-3.079, 4.354, -0.77], [-1.539, 5.442, -0.77], [-6.157, 4.354, -0.77], [-4.618, 5.442, -0.77], [0.0, 4.354, -0.77], [-1.539, 1.088, -0.77], [-1.539, 6.531, 0.77], [-3.079, 3.265, 0.77], [-4.618, 6.531, 0.77], [-3.079, 7.619, 0.77], [-1.539, 2.177, 0.77], [0.0, 3.265, 0.77], [-3.079, 4.354, 2.309], [-1.539, 5.442, 2.309], [-6.157, 4.354, 2.309], [-4.618, 5.442, 2.309], [0.0, 4.354, 2.309], [-1.539, 1.088, 2.309], [-1.539, 6.531, 3.848], [-3.079, 3.265, 3.848], [-4.618, 6.531, 3.848], [-3.079, 7.619, 3.848], [-1.539, 2.177, 3.848], [0.0, 3.265, 3.848], [-3.08, 4.336, 5.394], [-1.542, 5.439, 5.38], [-6.159, 4.391, 5.384], [-4.592, 5.443, 5.375], [-0.012, 4.322, 5.417], [-1.568, 1.074, 5.412], [1.56, 2.24, 6.873], [-0.031, 3.208, 6.876], [-1.624, 6.56, 6.879], [-3.079, 7.714, 6.942], [-1.52, 2.088, 7.019], [-3.052, 3.249, 7.056], [-2.731, 4.773, 8.281], [-4.495, 5.58, 8.415], [-5.986, 4.434, 8.556], [-1.39, 1.183, 8.752], [0.102, 3.316, 9.151], [-0.446, 6.592, 9.565], [-1.994, 4.364, 9.963], [-2.633, 7.845, 10.159], [-3.838, 5.635, 10.656], [2.051, 5.104, 11.195], [-2.038, 7.598, 11.904], [-1.44, 4.278, 12.377], [1.28, 2.358, 13.599], [-1.691, 7.722, 14.573], [1.277, 5.604, 14.57], [-3.471, 5.689, 16.657], [-0.45, 3.548, 16.505], [2.752, 4.552, 17.607], [-0.378, 6.767, 17.681], [1.156, 2.424, 19.726], [-1.923, 4.585, 19.553]]}}, {"contact_face": "(0001)", "contact_strains_percent": [-1.5, -3.5], "area_angstrom2": 53.6, "formula": "C48Ho30Si48", "electron_barrier_eV": 0.87, "hole_barrier_eV": 1.35, "interface_energy_J_per_m2": 0.84, "k_mesh": [6, 4, 1], "largest_force_eV_per_angstrom": 0.338, "relaxation_settled": true, "thickest_mixed_layer_angstrom": 0.0, "contact_atoms": 30, "contact_atoms_over_3.6_angstrom_from_the_semiconductors": 20, "structure_from_the_learned_potential": {"lattice_angstrom": [[-6.157, 0.0, 0.0], [-3.079, -8.707, 0.0], [0.502, 3.932, 36.19]], "species": ["Ho", "Ho", "Ho", "Ho", "Ho", "Ho", "Ho", "Ho", "Ho", "Ho", "C", "C", "Si", "Si", "Si", "Si", "C", "C", "Si", "Si", "C", "C", "C", "C", "Si", "Si", "Si", "C", "Si", "C", "Si", "C", "Si", "C", "Si", "C", "Si", "C", "Si", "C", "Si", "C", "Si", "C", "Si", "C", "Si", "C", "Si", "C", "Si", "C", "Si", "C", "Si", "C", "Si", "C", "Si", "C", "Si", "C", "Si", "C", "Si", "C", "Si", "C", "Si", "C", "Si", "C", "Si", "C", "Si", "C", "Si", "C", "Si", "C", "Si", "C", "Si", "C", "Si", "C", "Si", "C", "Si", "C", "Si", "Si", "C", "C", "C", "C", "Si", "Si", "C", "C", "Si", "Si", "Si", "Si", "C", "C", "Ho", "Ho", "Ho", "Ho", "Ho", "Ho", "Ho", "Ho", "Ho", "Ho", "Ho", "Ho", "Ho", "Ho", "Ho", "Ho", "Ho", "Ho", "Ho", "Ho"], "cartesian_positions_angstrom": [[-2.018, -4.48, -13.71], [-8.157, -8.025, -13.703], [-5.12, -2.804, -13.658], [-2.062, -0.979, -13.65], [-5.146, -6.247, -13.618], [-3.055, -6.248, -10.874], [-3.064, -2.794, -10.75], [-6.16, -1.004, -10.721], [-6.141, -4.375, -10.452], [-6.155, -7.998, -10.4], [-3.08, -1.108, -8.563], [-3.081, -5.363, -8.559], [-4.662, -2.123, -8.415], [-1.495, -2.123, -8.411], [-7.716, -6.463, -8.408], [-4.6, -6.461, -8.413], [-6.157, -1.042, -8.411], [-6.16, -5.478, -8.406], [-3.079, -0.016, -6.995], [-3.079, -4.345, -6.986], [-4.627, -3.279, -6.925], [-4.615, -7.628, -6.925], [-1.532, -3.278, -6.922], [-7.701, -7.629, -6.923], [-3.078, -8.703, -6.924], [-6.158, -4.367, -6.925], [-7.695, -6.528, -5.387], [-6.158, -1.087, -5.377], [-4.619, -6.528, -5.388], [-3.079, -1.085, -5.412], [-4.618, -2.174, -5.388], [-6.157, -5.441, -5.378], [-1.539, -2.174, -5.387], [-3.079, -5.436, -5.413], [-6.157, -4.354, -3.848], [-7.696, -7.619, -3.848], [-3.079, -4.354, -3.848], [-4.618, -7.619, -3.848], [-3.079, 0.0, -3.848], [-4.618, -3.265, -3.848], [0.0, 0.0, -3.848], [-1.539, -3.265, -3.848], [-4.618, -2.177, -2.309], [-6.157, -5.442, -2.309], [-1.539, -2.177, -2.309], [-3.079, -5.442, -2.309], [-4.618, -6.531, -2.309], [-3.079, -1.088, -2.309], [-7.696, -6.531, -2.309], [-6.157, -1.088, -2.309], [-3.079, 0.0, -0.77], [-4.618, -3.265, -0.77], [0.0, 0.0, -0.77], [-1.539, -3.265, -0.77], [-3.079, -4.354, -0.77], [-4.618, -7.619, -0.77], [-6.157, -4.354, -0.77], [-7.696, -7.619, -0.77], [-4.618, -6.531, 0.77], [-3.079, -1.088, 0.77], [-7.696, -6.531, 0.77], [-6.157, -1.088, 0.77], [-1.539, -2.177, 0.77], [-3.079, -5.442, 0.77], [-4.618, -2.177, 0.77], [-6.157, -5.442, 0.77], [-3.079, -4.354, 2.309], [-4.618, -7.619, 2.309], [-6.157, -4.354, 2.309], [-7.696, -7.619, 2.309], [0.0, 0.0, 2.309], [-1.539, -3.265, 2.309], [-3.079, 0.0, 2.309], [-4.618, -3.265, 2.309], [-1.539, -2.177, 3.848], [-3.079, -5.442, 3.848], [-4.618, -2.177, 3.848], [-6.157, -5.442, 3.848], [-7.696, -6.531, 3.848], [-6.157, -1.088, 3.848], [-4.618, -6.531, 3.848], [-3.079, -1.088, 3.848], [0.001, 0.002, 5.387], [-1.539, -3.259, 5.413], [-3.078, 0.002, 5.387], [-4.618, -3.266, 5.377], [-6.156, -4.352, 5.388], [-7.696, -7.619, 5.376], [-3.079, -4.352, 5.387], [-4.618, -7.617, 5.411], [-4.618, -2.191, 6.926], [-7.697, -6.526, 6.922], [-3.076, -5.453, 6.921], [-3.087, -1.102, 6.923], [-6.161, -5.452, 6.924], [-6.149, -1.102, 6.923], [-1.54, -2.169, 6.986], [-4.619, -6.548, 6.994], [-4.616, -3.306, 8.406], [-7.697, -7.578, 8.406], [-3.057, -4.29, 8.407], [-6.176, -4.289, 8.413], [-6.198, -8.655, 8.413], [-9.192, -8.657, 8.414], [-1.538, -3.19, 8.556], [-4.616, -7.638, 8.564], [-4.621, -5.816, 10.394], [-4.628, -2.188, 10.446], [-7.696, -7.527, 10.714], [-1.549, -0.614, 10.748], [-1.557, -4.072, 10.872], [-5.617, -4.062, 13.605], [-5.625, -7.501, 13.643], [-5.646, -0.619, 13.649], [-2.61, -5.838, 13.703], [-2.592, -2.29, 13.71], [-7.688, -7.558, 16.604], [-4.614, -5.795, 16.612], [-1.527, -4.064, 16.607], [-4.618, -2.33, 16.609], [-1.529, -0.568, 16.622], [-5.657, -7.526, 19.57], [-2.575, -5.81, 19.576], [-5.65, -4.048, 19.576], [-2.579, -2.318, 19.579], [-5.643, -0.582, 19.575]]}, "structure_relaxed_in_r2scan": {"lattice_angstrom": [[-6.157, 0.0, 0.0], [-3.079, -8.707, 0.0], [0.475, 3.883, 35.554]], "species": ["Ho", "Ho", "Ho", "Ho", "Ho", "Ho", "Ho", "Ho", "Ho", "Ho", "C", "C", "Si", "Si", "Si", "Si", "C", "C", "Si", "Si", "C", "C", "C", "C", "Si", "Si", "Si", "C", "Si", "C", "Si", "C", "Si", "C", "Si", "C", "Si", "C", "Si", "C", "Si", "C", "Si", "C", "Si", "C", "Si", "C", "Si", "C", "Si", "C", "Si", "C", "Si", "C", "Si", "C", "Si", "C", "Si", "C", "Si", "C", "Si", "C", "Si", "C", "Si", "C", "Si", "C", "Si", "C", "Si", "C", "Si", "C", "Si", "C", "Si", "C", "Si", "C", "Si", "C", "Si", "C", "Si", "C", "Si", "Si", "C", "C", "C", "C", "Si", "Si", "C", "C", "Si", "Si", "Si", "Si", "C", "C", "Ho", "Ho", "Ho", "Ho", "Ho", "Ho", "Ho", "Ho", "Ho", "Ho", "Ho", "Ho", "Ho", "Ho", "Ho", "Ho", "Ho", "Ho", "Ho", "Ho"], "cartesian_positions_angstrom": [[-1.991, -4.378, -13.59], [-8.118, -7.925, -13.626], [-5.092, -2.649, -13.564], [-1.976, -0.852, -13.542], [-5.167, -6.113, -13.524], [-3.068, -6.063, -10.838], [-3.04, -2.607, -10.706], [-6.179, -0.674, -10.528], [-6.156, -4.161, -10.425], [-6.152, -7.846, -10.35], [-3.072, -1.089, -8.602], [-3.078, -5.352, -8.554], [-4.664, -2.129, -8.427], [-1.483, -2.131, -8.415], [-7.756, -6.508, -8.42], [-4.558, -6.504, -8.419], [-6.152, -1.049, -8.332], [-6.159, -5.546, -8.512], [-3.077, -0.018, -6.989], [-3.078, -4.351, -6.973], [-4.626, -3.291, -6.935], [-4.611, -7.628, -6.909], [-1.528, -3.293, -6.931], [-7.7, -7.628, -6.907], [-3.076, -8.692, -6.877], [-6.155, -4.399, -6.97], [-7.692, -6.527, -5.381], [-6.157, -1.094, -5.362], [-4.622, -6.528, -5.382], [-3.078, -1.096, -5.419], [-4.623, -2.186, -5.391], [-6.156, -5.441, -5.394], [-1.534, -2.186, -5.39], [-3.079, -5.44, -5.406], [-6.157, -4.354, -3.848], [-7.696, -7.619, -3.848], [-3.079, -4.354, -3.848], [-4.618, -7.619, -3.848], [-3.079, 0.0, -3.848], [-4.618, -3.265, -3.848], [0.0, 0.0, -3.848], [-1.539, -3.265, -3.848], [-4.618, -2.177, -2.309], [-6.157, -5.442, -2.309], [-1.539, -2.177, -2.309], [-3.079, -5.442, -2.309], [-4.618, -6.531, -2.309], [-3.079, -1.088, -2.309], [-7.696, -6.531, -2.309], [-6.157, -1.088, -2.309], [-3.079, 0.0, -0.77], [-4.618, -3.265, -0.77], [0.0, 0.0, -0.77], [-1.539, -3.265, -0.77], [-3.079, -4.354, -0.77], [-4.618, -7.619, -0.77], [-6.157, -4.354, -0.77], [-7.696, -7.619, -0.77], [-4.618, -6.531, 0.77], [-3.079, -1.088, 0.77], [-7.696, -6.531, 0.77], [-6.157, -1.088, 0.77], [-1.539, -2.177, 0.77], [-3.079, -5.442, 0.77], [-4.618, -2.177, 0.77], [-6.157, -5.442, 0.77], [-3.079, -4.354, 2.309], [-4.618, -7.619, 2.309], [-6.157, -4.354, 2.309], [-7.696, -7.619, 2.309], [0.0, 0.0, 2.309], [-1.539, -3.265, 2.309], [-3.079, 0.0, 2.309], [-4.618, -3.265, 2.309], [-1.539, -2.177, 3.848], [-3.079, -5.442, 3.848], [-4.618, -2.177, 3.848], [-6.157, -5.442, 3.848], [-7.696, -6.531, 3.848], [-6.157, -1.088, 3.848], [-4.618, -6.531, 3.848], [-3.079, -1.088, 3.848], [0.008, -0.011, 5.394], [-1.538, -3.262, 5.407], [-3.083, -0.011, 5.392], [-4.616, -3.265, 5.399], [-6.152, -4.351, 5.382], [-7.694, -7.624, 5.361], [-3.08, -4.352, 5.383], [-4.616, -7.629, 5.42], [-4.616, -2.228, 6.982], [-7.695, -6.518, 6.878], [-3.071, -5.454, 6.908], [-3.086, -1.12, 6.939], [-6.159, -5.454, 6.906], [-6.144, -1.116, 6.943], [-1.535, -2.177, 6.977], [-4.615, -6.552, 6.99], [-4.612, -3.377, 8.534], [-7.695, -7.583, 8.333], [-3.012, -4.34, 8.425], [-6.214, -4.338, 8.421], [-6.205, -8.659, 8.424], [-9.186, -8.658, 8.435], [-1.535, -3.184, 8.551], [-4.617, -7.614, 8.608], [-4.616, -5.653, 10.372], [-4.607, -1.962, 10.445], [-7.675, -7.167, 10.52], [-1.569, -0.41, 10.729], [-1.532, -3.859, 10.837], [-5.601, -3.936, 13.556], [-5.714, -7.394, 13.559], [-5.676, -0.464, 13.615], [-2.63, -5.721, 13.636], [-2.604, -2.186, 13.646], [-7.69, -7.47, 16.4], [-4.624, -5.709, 16.371], [-1.532, -3.971, 16.359], [-4.628, -2.228, 16.388], [-1.536, -0.48, 16.406], [-5.656, -7.466, 19.243], [-2.591, -5.756, 19.164], [-5.664, -3.989, 19.193], [-2.595, -2.277, 19.251], [-5.643, -0.512, 19.222]]}}], "notes_on_the_results": {"notes": ["in 1 of its 2 cells the two crystals have mixed, so the interface isn't abrupt: the barrier there is that of the mixed layer found, and not of the contact's own crystal and face, and the interface energy includes the heat of that reaction, as far as this thin cell and short search let it go", "the search could add or remove atoms at the chemical potentials given, as if from a reservoir, and the interface energy includes what that gained; had the two crystals been their only source, with pure elements left over, the same cells would give 0.73 J/m², or less if those elements reacted in turn"]}, "run_times": ["structure search with the learned potential PET-MAD, 3 runs (95 to 156 atoms): 338 to 584 s each on 16 vCPUs (AMD EPYC, Intel Xeon).", "r²SCAN relaxation in our DFT code, 2 runs (95 to 126 atoms): 99 to 258 s each on 16 vCPUs (Intel Xeon).", "r²SCAN single point in our DFT code (95 atoms): 315 s on 16 vCPUs (Intel Xeon).", "r²SCAN single point in our DFT code (126 atoms): 136 s on 16 vCPUs (Intel Xeon)."]}